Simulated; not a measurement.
{"formula": "MgNi2O4", "space_group": "Cmcm", "property": "a calculation that gave no result", "of": {"calculation": "magnetocrystalline anisotropy", "settings": {"functional": "r2SCAN", "self-consistent": false}}, "method": {"name": "magnetocrystalline anisotropy, for the crystal as relaxed in r²SCAN+U (U = 2.4 eV on Ni)", "program": "dft"}, "notes": ["The remaining notes are on the crystal's structure and ground state.", "r²SCAN+U can choose the wrong magnetic order, or give one to a crystal that really has none."], "caution": "The crystal's structure or ground state is in some doubt; see the notes after the results.", "structure": {"cell": {"a": 2.868, "b": 9.389, "c": 9.281}, "sites": [["Mg", "4c", 0, 0.1077, 0.25], ["Ni", "8f", 0, 0.3651, 0.07], ["O", "4a", 0, 0, 0], ["O", "4c", 0, 0.4563, 0.25], ["O", "8f", 0, 0.2756, 0.6131]], "relaxed_in": "r²SCAN+U (U = 2.4 eV on Ni)", "starting_structure": "a calculated one from the Materials Project"}, "ground_state": {"method": "r²SCAN+U", "program": "dft", "energy_above_hull_meV_per_atom": 83, "magnetic_order": "ferromagnetic"}, "notes_on_the_results": {"notes": ["The anisotropy is not settled, since the spins' response to spin–orbit coupling could not be solved.", "The remaining notes are on the crystal's structure and ground state.", "Another structure of this formula, one from our own calculations in space group Imma, lies 80 meV per atom below the crystal.", "The crystal comes out as a metal with its U, which suits insulators: a U favours moments, and an order of charges or orbitals that would open a gap can be missed."]}, "run_times": {"this_calculation": ["r²SCAN single point with force-theorem magnetic anisotropy, stopped by an error (14 atoms, 324 k-points, spin-polarised): 37 s on 16 vCPUs (AMD EPYC)."]}}